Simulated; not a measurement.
{"formula": "Mg2Rh4GaSi", "space_group": "P4/mmm", "property": "relaxed structure and formation energy", "method": {"name": "r²SCAN", "program": "dft", "known_error": "On alloys and other crystals with few anions or none in our tests, it missed measured formation enthalpies by 0.05 eV per atom and volumes by 1.5% on average. Its competing phases and elements may have used one too. Put on one zero, their energies agreed within 0.13 meV per atom in nine of ten, but about one magnetic run in fifty ended in another state."}, "notes": ["A learned potential took the relaxation's first steps, and DFT finished it. No distortion of lower symmetry was looked for, except any that an order of spins or orbitals brings, so the crystal may be unstable against one.", "The hull is built from a list of measured and predicted phases of these elements, in the same method. Most of those were relaxed by a learned potential and then loosely by DFT, which in a few left the potential's cell as it was.", "In our tests the cohesive energies of 22 transition metals missed by 0.4 eV per atom on average, and a compound carries its elements' errors in proportion.", "The states at the Fermi level are averaged over about 0.1 eV.", "A label such as Mg1 counts that element's sites, in the structure's order.", "Our list of phases has no other structure of this formula, so none was compared."], "values": {"formation_energy_eV_per_atom": -0.794, "energy_above_hull_meV_per_atom": 0, "cohesive_energy_eV_per_atom": 4.88, "band_gap_eV": 0.0, "states_at_fermi_level_per_eV_per_atom": 0.19, "unenhanced_sommerfeld_coefficient_mJ_per_K2_per_mol_of_atoms": 0.44, "density_g_per_cm3": 8.58, "volume_Å3_per_atom": 13.5, "magnetic_order": "none", "dimensions_of_bonding": 3, "is_polar": false, "nearest_neighbours_Å": {"Mg–Rh": 2.57, "Rh–Si": 2.57, "Rh–Ga": 2.63}, "neighbours": {"Mg1": "8 Rh at 2.57 Å, 4 Si at 3.00 Å and 2 Ga at 3.01 Å", "Mg2": "8 Rh at 2.63 Å, 4 Ga at 3.00 Å and 2 Si at 3.01 Å", "Rh": "4 Mg (2 at 2.57 and 2 at 2.63 Å), 2 Si at 2.57 Å, 2 Ga at 2.63 Å and 6 Rh (1 at 2.91, 4 at 3.00 and 1 at 3.10 Å)", "Ga": "8 Rh at 2.63 Å and 6 Mg (4 at 3.00 and 2 at 3.01 Å)", "Si": "8 Rh at 2.57 Å and 6 Mg (4 at 3.00 and 2 at 3.01 Å)"}, "lowest_mixture_of_other_formulas": [{"formula": "MgRh3Ga2", "space_group": "P-3m1", "share_of_atoms": 0.375, "formation_energy_eV_per_atom": -0.778, "structure_is_by_analogy": true}, {"formula": "Mg2Rh3Si", "space_group": "Cmmm", "share_of_atoms": 0.375, "formation_energy_eV_per_atom": -0.768, "structure_is_from": "Alexandria"}, {"formula": "MgRh2Si", "space_group": "Fm-3m", "share_of_atoms": 0.25, "formation_energy_eV_per_atom": -0.799, "structure_is_from": "the Materials Project"}], "energy_above_that_mixture_meV_per_atom": -14}, "structure": {"cell": {"a": 4.236, "c": 6.018}, "sites": [["Mg", "1a", 0, 0, 0], ["Mg", "1d", 0.5, 0.5, 0.5], ["Rh", "4i", 0, 0.5, 0.2421], ["Ga", "1b", 0, 0, 0.5], ["Si", "1c", 0.5, 0.5, 0]], "relaxed_in": "r²SCAN", "before_relaxation": {"source": "a guess, made by putting other elements into another crystal's structure, and relaxing or resizing it with learned potentials", "space_group": "P4/mmm", "cell": {"a": 4.236, "c": 6.01}, "sites": [["Mg", "1a", 0, 0, 0], ["Mg", "1d", 0.5, 0.5, 0.5], ["Rh", "4i", 0, 0.5, 0.2431], ["Ga", "1b", 0, 0, 0.5], ["Si", "1c", 0.5, 0.5, 0]]}}, "notes_on_the_results": {"notes": ["The formation energy is relative to hcp Mg, fcc Rh, α-Ga and diamond Si.", "The relaxed crystal is itself among the listed phases, one built by analogy with a form of Mg₂Rh₄GaGe.", "No lower state came from starting with parallel spins."]}, "run_times": {"relaxation_and_ground_state": ["The learned potential PET-MAD, first guess at the structure, which DFT may not use (8 atoms): 17 s on 4 vCPUs (AMD EPYC).", "r²SCAN single point, 5 runs (8 atoms): from 8 s (294 k-points, light settings) to 12 s (810 k-points) on 4 vCPUs (AMD EPYC), summing to 48 s.", "r²SCAN relaxation (8 atoms, 384 k-points, 5 steps): 17 s on 4 vCPUs (AMD EPYC).", "r²SCAN single point with band energies (8 atoms, 392 k-points, bands at 207 k-points): 19 s on 4 vCPUs (AMD EPYC).", "Together these used 6.7 vCPU-minutes."]}}